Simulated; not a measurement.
{"formula": "MgSiAsP", "space_group": "Cc", "property": "point defect", "of": {"defect": "interstitial H"}, "method": {"name": "HSE06 supercell at one k-point, with the atoms held where r²SCAN left them after a search in PBEsol, and corrected for its size", "program": "VASP 6.6.1, with our DFT code for the band gap and the permittivities, and pydefect 0.10.1 for the correction", "known_error": "Hydrogen's levels were 0.09 eV from measured ones on average in eight semiconductors."}, "notes": ["Charges from +1 to −1 were calculated, in a supercell of 48 atoms whose images lie 10.5 Å apart. There, at one mean-value k-point, away from Γ, VASP relaxed eleven defect structures with PBEsol, and then, with r²SCAN, the best at each charge that the defect held. A relaxation stops, often at its first step in the second functional, once it is predicted to gain under 4 meV more in the first or 8 meV in the second, and that gain is counted. One that runs out of steps may have up to 50 meV left. The size correction (after Kumagai and Oba) uses a static permittivity of 10.4 to 10.7 by axis.", "Only its likeliest places were calculated, so a lower one may have been missed. Only the nearest neighbours are listed, so longer bonds may be left out.", "The remaining notes are on the crystal's structure and ground state.", "The gap in r²SCAN is typically 20 to 30% too narrow, by our tests."], "values": {"host_band_gap_eV": 1.86, "stable_charges": [1, -1], "transition_levels": [{"charges": "+1/-1", "above_valence_band_eV": 1.32, "below_conduction_band_eV": 0.54}]}, "structure": {"cell": {"a": 8.232, "b": 8.232, "c": 6.594, "beta": 127.78}, "sites": [["Mg", "4a", 0, 0.1317, 0], ["Si", "4a", 0.0118, 0.3802, 0.4996], ["As", "4a", 0.1519, 0.1429, 0.7494], ["P", "4a", 0.1127, 0.3969, 0.2502]], "relaxed_in": "r²SCAN", "starting_structure": "a calculated one from the Open Quantum Materials Database"}, "ground_state": {"method": "r²SCAN", "program": "our DFT code", "energy_above_hull_meV_per_atom": 2, "magnetic_order": "none"}, "notes_on_the_results": {"notes": ["VASP then ran HSE06 on three of the defect's structures and on the perfect cell, with the atoms held. Those are the states that were stable in r²SCAN or might become so, and the hybrid hasn't tested any other charge. The valence-band top is the perfect cell's highest level, moved by r²SCAN's step from its k-point to the true top, and the gap of 1.9 eV is HSE06's by our DFT code.", "As the Fermi level rises through the gap, the defect's charge goes from +1 to −1. (+1/−1) lies 1.32 eV above the valence-band top and 0.54 eV below the conduction-band bottom. It takes more than one electron at once (negative U), and there the charge 0 lies 0.50 eV higher by a hydrogen-like estimate.", "Counting from the valence-band top, the study from r²SCAN's energies, in the same gap, has (+1/−1) at 1.26 eV.", "At a charge of +1, it has 1 P at 1.41 Å. At a charge of −1, it has 1 Si at 1.58 Å."]}, "run_times": {"this_property": ["Our DFT code, r²SCAN single point (8 atoms, 60 k-points): 7 s on 4 vCPUs (AMD EPYC).", "Our DFT code, HSE06 single point with band energies (8 atoms, 60 k-points, bands at 4 k-points): 65 s on 16 vCPUs (AMD EPYC).", "Our DFT code, r²SCAN single point with band energies (8 atoms, 5×5×5 k-mesh, bands at 4 k-points): 13 s on 4 vCPUs (AMD EPYC).", "Our DFT code, r²SCAN DFPT Γ-point phonons, permittivity and Born charges with their ground state (8 atoms, 80 k-points, further k-points of its own for the field's response): 46 s on 16 vCPUs (AMD EPYC).", "pydefect, finite-size charge corrections, 16 runs: 1 to 3 s each on 4 vCPUs, summing to 35 s.", "Its runs, timed or not, include those on the perfect crystal, and the semilocal search for the defect's structures."]}}